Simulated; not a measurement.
{"formula": "Bi2Ge2Te5", "space_group": "R3m", "property": "pair of antisites", "of": {"defect": "Bi and Ge on each other's sites", "charge": 0}, "method": {"name": "r²SCAN+rVV10 supercell, relaxed in a fixed cell", "program": "dft", "known_error": "It wasn't checked against measurement; in our tests larger cells changed it by up to 0.52 eV, and may change it by more where the two atoms aren't neighbours or leave their sites."}, "notes": ["Two nearby atoms of unlike elements, from among Bi, Ge and Te, were exchanged in a supercell of 63 atoms that repeats every 11.3 Å, and all atoms were relaxed in the fixed cell.", "Only the neutral defect was calculated, though in a crystal with a gap a charged one may cost less.", "An element's sites are numbered in the order in which the structure lists them.", "The values leave out spin–orbit coupling.", "The remaining notes are on the crystal's structure and ground state.", "Without spin–orbit coupling, the gap in r²SCAN+rVV10 of a compound of Pb, Bi or Po can be far wider than the real one, as it is in PbTe and Bi₂Te₃.", "With spin–orbit coupling a gap in r²SCAN+rVV10 is usually too narrow, so it needn't be nearer the real one than the gap without."], "caution": "The crystal's structure or ground state is in some doubt; see the notes after the results.", "values": {"energy_to_exchange_two_nearby_atoms_eV": -0.34}, "structure": {"cell": {"a": 4.264, "c": 54.364}, "sites": [["Bi", "3a", 0, 0, 0], ["Bi", "3a", 0, 0, 0.4108], ["Ge", "3a", 0, 0, 0.1944], ["Ge", "3a", 0, 0, 0.5936], ["Te", "3a", 0, 0, 0.1099], ["Te", "3a", 0, 0, 0.2999], ["Te", "3a", 0, 0, 0.5025], ["Te", "3a", 0, 0, 0.7045], ["Te", "3a", 0, 0, 0.9013]], "relaxed_in": "r²SCAN+rVV10", "starting_structure": "a calculated one from the Alexandria database"}, "ground_state": {"method": "r²SCAN+rVV10", "program": "dft", "energy_above_hull_meV_per_atom": 48, "magnetic_order": "none"}, "notes_on_the_results": {"notes": ["The cheapest pair is Bi1–Ge1 (7.94 Å), whose exchange takes −0.34 eV. Since that is below zero, the crystal is lower with some atoms exchanged than in this order.", "The mean distance to the atoms that were nearest to each site goes from 3.13 to 3.03 Å with Ge on Bi1's site (6 Te, which end at 2.86 to 3.19 Å) and from 2.82 to 2.99 Å with Bi on Ge1's site (3 Te).", "The crystal's gap in r²SCAN+rVV10 is 0.37 eV, and the swap leaves no level deep in it, and no free electrons or holes.", "A learned potential (PET-OMat) gave DFT its first guesses, and found no other low minimum by pushing the atoms around this pair, leaving aside any in which it goes back. Also relaxed: Bi2–Ge1 (6.82 Å), 0.03 eV higher; Bi1–Ge2 (4.68 Å), 0.28 eV higher. Further pairs were relaxed only with that potential, which puts Bi2–Te1 (3.03 Å), Ge1–Te2 (5.74 Å), Ge2–Te2 (3.27 Å) and 13 more higher, though it can misrank them.", "The remaining notes are on the crystal's structure and ground state.", "Another structure of this formula, one from the Materials Project in space group P-3m1, lies 12 meV per atom below the crystal.", "Spin–orbit coupling takes the ground state's density of states at the Fermi level from 0.00 to 0.04 per eV per atom."]}, "run_times": {"this_property": ["The learned potential PET-OMat, relaxations of a supercell with an antisite pair (63 atoms, 19 defect positions): 40 s on 16 vCPUs (AMD EPYC).", "r²SCAN+rVV10 relaxation in a fixed cell, 4 runs (63 atoms, 8 k-points): from 62 s (5 steps) to 92 s (6 steps) on 16 vCPUs (AMD EPYC), summing to 5.2 min.", "r²SCAN+rVV10 single point, 9 runs (63 atoms): from 75 s (8 k-points, spin-polarised) to 2.1 min (24 k-points) on 16 vCPUs (AMD EPYC), summing to 14 min.", "r²SCAN+rVV10 single point, 2 runs (9 atoms): 18 s (56 k-points) and 42 s (168 k-points) on 4 vCPUs (AMD EPYC).", "Together these used 5.4 vCPU-hours.", "Its runs, timed or not, include those on the perfect crystal."]}}